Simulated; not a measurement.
{"material": "amorphous SiO₂/largely crystalline HfO₂ with an oxide layer of 75% Lu and 25% Ca", "family": "dipole layers between amorphous silica and largely crystalline hafnia", "design": {"dopant": "Ca", "codopant": "Lu", "share": 75}, "added_cations_1e14_per_cm2": {"Ca": 1.81, "Lu": 5.44}, "method": "Learned potentials made this structure. NEP89 quenched the two films, and PET-MAD relaxed them, and then, with every mass set to 25 u, melted the middle of the stack at 5000 K, held it at 3200 K for 4.5 ps, cooled it to 1400 K in 9 ps and then to 100 K, and relaxed it. r²SCAN at 500 eV (PAW, Γ point, dipole correction) then relaxed it for up to 12 steps, towards 0.12 eV/Å. Atoms tagged 0 stayed where the potentials put them, and those tagged 2 moved as one body. The undoped stacks' and crystalline oxides' values were calculated beforehand in the DFT code, with the same PAW files. A threshold shift is the vacuum step of a blank, which is the same stack with a layer of HfO₂, less this stack's.", "check_against_measurements": "This method missed its check: for six elements, differences between mean shifts were 0.32 V off, where 0.25 was allowed and predicting no change gives 0.44. That supports a large change's direction, and not its size. The other quantities are unchecked. No measured shift was compared for Ca. No measured shift was compared for Lu.", "limits": "There is no silicon channel, gate metal or fixed charge, and the layer was put at the interface by hand. The potentials have no explicit long-range electrostatics. PET-MAD's energies favour large dipoles more than r²SCAN's do, so it probably exaggerates differences between layers. The slab's free faces can set its gap. The melt's height is fixed by an assumed volume for each oxide, which the added thickness mostly repeats.", "note": "This is one small glass. Its step scatters from glass to glass by 0.6 to 1.2 V, depending on the layer, so only the mean of many is a prediction. A state's shares are as the DFT code divides it among the atoms, and another division would give other shares.", "zero_of_the_shifts": "The blank only adds HfO₂ to HfO₂, which should shift nothing, yet its vacuum step lies 0.26 ± 0.05 V from that of the stack with no layer, for an unknown cause. So the zero of these shifts is unsure by about that much, and those from the blank were mostly more negative than the measured ones.", "threshold_shift_of_all_cells_V": {"mean": -0.442, "standard_error": 0.078, "cells": 128, "mean_from_the_stack_with_no_layer": -0.178}, "r2SCAN": {"vacuum_step_hafnia_less_silica_eV": 0.348, "slab_gap_eV": 3.886, "highest_filled_state_shares": {"O": 0.96, "Si": 0.0, "Hf": 0.04, "Ca": 0.0, "Lu": 0.0}, "lowest_empty_state_shares": {"O": 0.7, "Si": 0.27, "Hf": 0.0, "Ca": 0.01, "Lu": 0.01}, "threshold_shift_V": -0.895, "largest_force_left_eV_per_angstrom": 0.109, "dopants": {"Ca": {"effective_coordination_number": 5.21, "oxygen_bond_angstrom": 2.33, "share_of_its_oxygens_on_Si": 0.67, "share_of_its_oxygens_on_Hf": 0.25}, "Lu": {"effective_coordination_number": 5.11, "oxygen_bond_angstrom": 2.186, "share_of_its_oxygens_on_Si": 0.43, "share_of_its_oxygens_on_Hf": 0.61}}, "Si_O_Si_bridges": 40, "oxygens_on_one_Si": 16, "O_O_bonds": 0}, "structure_from_the_learned_potentials": {"cell_angstrom": [10.5, 10.5, 29.0], "elements": "O O Si Si O O O O O Si O O O Si Si Si O O Si O Si O O Si O Si O Si O O O O O O O Si Si O Si O Si Si Si O O O Si Si O Si O O O O Si O O Si O O O O O O Si O O O O O Si O Hf O O O O Hf Hf Hf O O O O O Hf O Hf O Hf O O O O Hf Hf O O Hf O O O Hf Hf Hf O O O O Hf O O Hf O O Hf Hf O O O O O O O O Hf O Hf O O O O Hf O O O Hf Hf O Hf O O Hf O O Ca O O O O Ca Lu O O Lu Lu O Lu Lu O Lu O O", "tags": "0101110001010011111010110011101101100000001000010100000110111011010100112212122211112121211122221212111212221122211211221221111211121221222112121111111111111111111", "positions_angstrom": [[4.548, 9.423, 6.342], [9.575, 3.495, 9.534], [1.286, 8.733, 8.951], [2.554, 1.72, 9.39], [10.408, 1.344, 11.822], [7.876, 10.297, 11.398], [8.358, 1.677, 8.513], [8.595, 7.397, 7.806], [8.01, 4.345, 7.618], [4.236, 6.617, 10.333], [7.079, 8.586, 5.853], [1.074, 9.545, 10.318], [4.397, 6.359, 8.729], [4.321, 5.8, 7.233], [5.938, 3.795, 18.342], [6.086, 6.788, 12.61], [8.94, 8.483, 10.234], [10.284, 7.324, 16.754], [9.749, 4.703, 10.641], [0.946, 1.65, 8.495], [9.379, 7.262, 9.241], [2.76, 8.645, 8.264], [6.326, 1.329, 9.937], [8.767, 3.773, 17.528], [8.089, 6.135, 5.626], [7.242, 4.876, 6.273], [7.377, 7.805, 12.385], [6.469, 0.613, 11.404], [4.913, 7.523, 13.394], [6.336, 0.711, 5.371], [5.661, 6.478, 11.045], [3.286, 5.462, 10.987], [6.229, 2.314, 7.41], [7.266, 4.566, 17.691], [6.598, 1.627, 12.633], [0.662, 1.818, 6.884], [0.393, 9.435, 6.277], [3.767, 2.085, 8.344], [6.037, 2.273, 5.812], [2.039, 2.406, 6.308], [8.977, 3.139, 8.082], [6.831, 1.205, 8.41], [3.717, 9.679, 11.125], [0.237, 0.528, 5.978], [6.647, 10.227, 7.79], [4.456, 2.57, 5.672], [3.451, 2.866, 6.927], [8.437, 8.796, 11.778], [1.895, 8.942, 5.835], [2.123, 4.353, 11.208], [9.952, 2.892, 6.799], [6.951, 3.549, 5.301], [3.434, 4.455, 7.209], [9.718, 8.455, 5.683], [8.378, 7.651, 6.218], [8.274, 2.983, 14.232], [2.403, 2.979, 10.344], [3.227, 8.516, 6.69], [9.625, 8.945, 12.868], [7.09, 0.796, 15.267], [2.944, 9.661, 12.528], [3.613, 6.975, 6.362], [3.17, 0.428, 10.152], [6.643, 5.482, 13.33], [6.135, 9.835, 6.292], [0.816, 5.042, 10.58], [0.512, 7.299, 9.128], [9.346, 4.375, 12.154], [0.296, 9.447, 7.89], [5.799, 5.492, 6.667], [6.933, 2.058, 14.198], [3.69, 8.15, 10.554], [1.465, 0.163, 22.17], [5.3, 8.918, 21.69], [9.566, 3.869, 18.929], [0.097, 0.167, 23.642], [1.39, 7.269, 20.061], [9.302, 1.913, 23.27], [1.465, 7.164, 22.168], [9.302, 8.912, 23.272], [2.804, 6.784, 15.73], [5.445, 2.521, 14.751], [4.02, 7.76, 19.05], [8.141, 8.761, 17.977], [5.345, 7.166, 23.648], [1.042, 5.827, 15.993], [8.157, 0.163, 23.698], [8.098, 6.806, 17.282], [2.577, 1.913, 21.886], [0.414, 5.499, 19.562], [1.255, 3.613, 20.013], [9.601, 10.064, 15.958], [0.098, 7.166, 23.643], [8.157, 3.664, 23.697], [4.05, 8.912, 23.273], [6.714, 7.164, 22.174], [4.15, 10.25, 19.349], [0.05, 5.419, 21.685], [9.888, 8.246, 15.009], [7.825, 1.914, 21.886], [3.842, 10.118, 15.47], [1.015, 1.864, 17.782], [5.109, 0.975, 16.177], [1.465, 3.664, 22.169], [2.439, 9.044, 19.391], [8.156, 7.163, 23.699], [5.346, 0.165, 23.647], [7.826, 5.414, 21.885], [1.762, 5.365, 18.025], [5.132, 1.497, 19.674], [7.828, 8.913, 21.886], [5.346, 3.665, 23.649], [4.049, 5.413, 23.275], [1.76, 3.982, 15.852], [9.267, 0.211, 19.103], [4.05, 1.912, 23.275], [5.752, 8.856, 18.976], [7.034, 7.664, 20.048], [0.051, 8.918, 21.686], [5.299, 5.418, 21.691], [4.569, 4.51, 17.836], [0.097, 3.665, 23.641], [2.905, 3.664, 23.697], [6.664, 0.01, 20.057], [9.327, 6.779, 19.185], [8.202, 0.245, 17.136], [6.231, 3.462, 19.898], [6.714, 0.162, 22.175], [6.081, 7.221, 17.459], [1.282, 1.364, 14.233], [9.336, 4.855, 16.437], [2.905, 0.163, 23.697], [2.465, 3.295, 17.849], [0.05, 1.918, 21.684], [2.578, 8.914, 21.882], [6.146, 10.182, 17.388], [9.301, 5.413, 23.271], [6.714, 3.664, 22.174], [5.299, 1.919, 21.691], [0.091, 1.72, 19.52], [1.354, 0.224, 20.091], [2.904, 7.163, 23.696], [8.821, 8.65, 19.862], [2.577, 5.414, 21.884], [3.334, 1.941, 16.519], [3.12, 2.98, 14.41], [5.255, 10.075, 11.476], [8.099, 7.161, 15.337], [8.639, 2.22, 17.195], [5.848, 2.232, 17.797], [9.833, 0.458, 9.934], [10.46, 2.754, 13.26], [10.495, 6.299, 14.318], [8.914, 5.932, 9.999], [3.342, 8.422, 14.369], [1.665, 0.315, 16.166], [3.531, 2.482, 19.271], [8.504, 5.218, 14.113], [0.934, 10.237, 12.758], [1.863, 3.849, 12.711], [4.075, 6.493, 17.426], [1.236, 9.06, 14.614], [1.874, 9.295, 17.623]]}, "structure_after_r2SCAN": {"cell_angstrom": [10.5, 10.5, 29.0], "elements": "O O Si Si O O O O O Si O O O Si Si Si O O Si O Si O O Si O Si O Si O O O O O O O Si Si O Si O Si Si Si O O O Si Si O Si O O O O Si O O Si O O O O O O Si O O O O O Si O Hf O O O O Hf Hf Hf O O O O O Hf O Hf O Hf O O O O Hf Hf O O Hf O O O Hf Hf Hf O O O O Hf O O Hf O O Hf Hf O O O O O O O O Hf O Hf O O O O Hf O O O Hf Hf O Hf O O Hf O O Ca O O O O Ca Lu O O Lu Lu O Lu Lu O Lu O O", "tags": "0101110001010011111010110011101101100000001000010100000110111011010100112212122211112121211122221212111212221122211211221221111211121221222112121111111111111111111", "positions_angstrom": [[4.548, 9.423, 6.342], [9.602, 3.492, 9.511], [1.286, 8.733, 8.951], [2.555, 1.706, 9.383], [10.395, 1.349, 11.783], [7.862, 10.302, 11.342], [8.358, 1.677, 8.513], [8.595, 7.397, 7.806], [8.01, 4.345, 7.618], [4.239, 6.595, 10.324], [7.079, 8.586, 5.853], [1.069, 9.544, 10.315], [4.397, 6.359, 8.729], [4.321, 5.8, 7.233], [5.902, 3.713, 18.154], [6.09, 6.756, 12.523], [8.919, 8.493, 10.184], [10.276, 7.226, 16.604], [9.78, 4.696, 10.612], [0.946, 1.65, 8.495], [9.381, 7.257, 9.235], [2.76, 8.645, 8.264], [6.29, 1.352, 9.908], [8.719, 3.707, 17.324], [8.089, 6.135, 5.626], [7.242, 4.876, 6.273], [7.366, 7.79, 12.326], [6.448, 0.596, 11.345], [4.881, 7.47, 13.258], [6.336, 0.711, 5.371], [5.698, 6.458, 10.953], [3.312, 5.431, 10.983], [6.229, 2.314, 7.41], [7.215, 4.49, 17.482], [6.527, 1.633, 12.546], [0.662, 1.818, 6.884], [0.393, 9.435, 6.277], [3.767, 2.085, 8.344], [6.037, 2.273, 5.812], [2.039, 2.406, 6.308], [8.977, 3.139, 8.082], [6.831, 1.205, 8.41], [3.727, 9.646, 11.079], [0.237, 0.528, 5.978], [6.647, 10.227, 7.79], [4.456, 2.57, 5.672], [3.451, 2.866, 6.927], [8.412, 8.798, 11.725], [1.895, 8.942, 5.835], [2.128, 4.342, 11.183], [9.952, 2.892, 6.799], [6.951, 3.549, 5.301], [3.434, 4.455, 7.209], [9.718, 8.455, 5.683], [8.378, 7.651, 6.218], [8.236, 2.959, 14.134], [2.414, 2.961, 10.338], [3.227, 8.516, 6.69], [9.607, 8.945, 12.789], [7.066, 0.732, 15.106], [2.978, 9.675, 12.483], [3.613, 6.975, 6.362], [3.17, 0.396, 10.107], [6.629, 5.437, 13.226], [6.135, 9.835, 6.292], [0.844, 5.047, 10.525], [0.512, 7.299, 9.128], [9.375, 4.338, 12.109], [0.296, 9.447, 7.89], [5.799, 5.492, 6.667], [6.903, 2.037, 14.104], [3.658, 8.111, 10.534], [1.402, 0.088, 21.954], [5.237, 8.842, 21.475], [9.521, 3.844, 18.714], [0.034, 0.091, 23.427], [1.33, 7.201, 19.852], [9.239, 1.837, 23.054], [1.402, 7.088, 21.953], [9.239, 8.836, 23.057], [2.799, 6.652, 15.545], [5.43, 2.506, 14.666], [3.972, 7.673, 18.915], [8.093, 8.683, 17.792], [5.282, 7.09, 23.433], [1.019, 5.744, 15.814], [8.094, 0.087, 23.482], [8.02, 6.746, 17.134], [2.514, 1.838, 21.67], [0.358, 5.443, 19.361], [1.205, 3.533, 19.78], [9.59, 10.02, 15.826], [0.035, 7.09, 23.427], [8.094, 3.588, 23.481], [3.987, 8.836, 23.058], [6.651, 7.088, 21.959], [4.096, 10.182, 19.132], [-0.013, 5.343, 21.47], [9.881, 8.201, 14.906], [7.762, 1.838, 21.67], [3.815, 10.042, 15.36], [0.969, 1.776, 17.601], [5.083, 0.904, 16.028], [1.402, 3.588, 21.953], [2.396, 8.971, 19.208], [8.094, 7.087, 23.484], [5.283, 0.089, 23.431], [7.763, 5.339, 21.67], [1.743, 5.3, 17.837], [5.084, 1.417, 19.478], [7.765, 8.837, 21.671], [5.283, 3.589, 23.433], [3.986, 5.337, 23.059], [1.641, 3.867, 15.679], [9.214, 0.121, 18.926], [3.987, 1.836, 23.06], [5.694, 8.776, 18.795], [6.981, 7.582, 19.84], [-0.012, 8.842, 21.47], [5.236, 5.342, 21.476], [4.526, 4.407, 17.644], [0.034, 3.589, 23.425], [2.842, 3.588, 23.481], [6.618, -0.069, 19.847], [9.269, 6.717, 19.0], [8.16, 0.167, 16.984], [6.202, 3.402, 19.705], [6.652, 0.087, 21.959], [6.01, 7.145, 17.282], [1.326, 1.299, 14.116], [9.289, 4.77, 16.22], [2.842, 0.087, 23.482], [2.403, 3.218, 17.716], [-0.013, 1.842, 21.468], [2.516, 8.838, 21.667], [6.109, 10.1, 17.207], [9.238, 5.337, 23.055], [6.65, 3.588, 21.959], [5.236, 1.843, 21.475], [0.026, 1.64, 19.323], [1.293, 0.151, 19.876], [2.841, 7.087, 23.48], [8.773, 8.591, 19.685], [2.514, 5.338, 21.668], [3.308, 1.876, 16.376], [3.123, 2.94, 14.316], [5.279, 10.008, 11.371], [8.071, 7.132, 15.195], [8.598, 2.144, 17.045], [5.826, 2.147, 17.622], [9.816, 0.466, 9.931], [10.466, 2.716, 13.274], [10.484, 6.27, 14.146], [8.928, 5.922, 9.989], [3.317, 8.35, 14.275], [1.663, 0.251, 16.042], [3.487, 2.405, 19.105], [8.498, 5.202, 14.02], [0.94, 10.199, 12.663], [1.837, 3.845, 12.675], [4.005, 6.392, 17.295], [1.226, 8.993, 14.486], [1.855, 9.159, 17.43]]}, "run_times": ["melt and quench of 2 cells with the learned potential PET-MAD, 64 runs (163 atoms): 2,431 to 6,362 s each on 4 vCPUs (AMD EPYC, Intel Xeon).", "r²SCAN relaxation, 128 runs (163 atoms): 152 to 1,458 s each on 16 vCPUs (AMD EPYC, Intel Xeon).", "HSE06 single point, 4 runs (163 atoms): 861 to 1,273 s each on 16 vCPUs (AMD EPYC, Intel Xeon)."]}